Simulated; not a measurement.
{"formula": "La2N2Se", "space_group": "C2/c", "property": "elastic stiffness", "method": {"name": "r²SCAN, from the stresses under strains of about 1% with the atoms relaxed, at 0 K", "program": "dft", "known_error": "In our tests of r²SCAN on semiconductors and insulators without moments, the bulk modulus was typically 6% from the measured one (167 crystals), and the shear modulus 4%, mostly too high (57)."}, "notes": ["The constants are the independent ones, in Voigt's notation, with x along a and y in the plane of a and b.", "The first three moduli are a polycrystal's, as Hill's means of Reuss's and Voigt's bounds, and they give the sound speeds and the Debye temperature. The hydrostatic bulk modulus is a single crystal's, in the limit of zero pressure. The minimum conductivity is Cahill's estimate of what vibrations alone would carry in the same solid fully disordered, at high temperature, and isn't the crystal's.", "An elastically stable crystal can still have unstable vibrations."], "values": {"bulk_modulus_GPa": 84.1, "shear_modulus_GPa": 50.7, "young_modulus_GPa": 127, "poisson_ratio": 0.25, "elastically_stable": true, "elastic_constants_GPa": {"C11": 152, "C12": 58.9, "C13": 57.5, "C22": 133, "C23": 43.0, "C33": 161, "C44": 50.0, "C55": 54.8, "C66": 61.3, "C15": 5.9, "C25": -3.4, "C35": 20.8, "C46": -13.2}, "density_g_per_cm3": 6.35, "hydrostatic_bulk_modulus_GPa": 83.2, "bulk_modulus_bounds_GPa": [83.2, 85.0], "shear_modulus_bounds_GPa": [49.2, 52.3], "universal_anisotropy_index": 0.34, "bulk_over_shear_modulus": 1.66, "young_moduli_along_x_y_z_GPa": [116, 105, 129], "linear_compressibilities_along_x_y_z_per_TPa": [3.31, 4.75, 3.95], "longitudinal_sound_speed_km_per_s": 4.89, "transverse_sound_speed_km_per_s": 2.83, "mean_sound_speed_km_per_s": 3.14, "debye_temperature_K": 343, "minimum_lattice_thermal_conductivity_W_per_m_K": 0.79}, "structure": {"cell": {"a": 14.236, "b": 4.257, "c": 6.76, "beta": 100.94}, "sites": [["La", "8f", 0.1474, 0.2162, 0.148], ["N", "8f", 0.2226, 0.3677, 0.5305], ["Se", "4e", 0, 0.7237, 0.25]], "relaxed_in": "r²SCAN", "starting_structure": "a calculated one from the Alexandria database"}, "ground_state": {"method": "r²SCAN", "program": "dft", "energy_above_hull_meV_per_atom": 0, "magnetic_order": "none"}, "notes_on_the_results": {"notes": ["The remaining notes are on the crystal's structure and ground state.", "At its size, the gap in r²SCAN is typically 20 to 40% too narrow, by our tests, and can be under half the real one."]}, "run_times": {"this_property": ["r²SCAN relaxation in a fixed cell for the elastic constants, 9 runs (10 atoms, 270 k-points): from 8 s (1 step) to 43 s (5 steps) on 16 vCPUs (AMD EPYC), summing to 4.4 min."]}}